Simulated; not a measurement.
{"material": "amorphous Ta₆₀La₂₃Al₁₇ oxide", "family": "optical oxide films and glasses", "design": {"base": "Ta", "second": "Al", "second_percent": 17, "third": "La", "third_percent": 23, "fourth": null, "fourth_percent": 0}, "nominal_atomic_percent": {"Al": 5.48, "La": 7.42, "O": 67.74, "Ta": 19.35}, "method": "One cell of this glass, which learned potentials quenched from the melt and DFT then relaxed. One cell's values scatter about the glass's. Springs kept the hot anions from pairing. So fast a quench leaves more disorder than a real glass has, and the composition may really crystallise or unmix. VASP then calculated the cells in r²SCAN+rVV10 at one k-point, without spin. A cell counts as relaxed if no force is over 0.15 eV/Å. A learned potential proposes how the ions follow a strain or a field, and directions in which it slides are pinned. That can leave one cell's modulus a fifth too high. The moduli are Voigt's averages, an upper bound. Neighbours are counted within 1.32 times the cation's usual distance to its three nearest anions, and their means are over the cations. The mean bond length averages each kind of bond's median. The formation energy is from the elements' crystals and molecules, whose runs had their own cutoff and k-meshes, with no correction. The electrons' responses are plain r²SCAN's. The spectrum is of independent electrons on a finer mesh, with the empty bands raised by HSE06's shift. Tauc's line is fitted where α is 30,000 to 200,000 per cm, and no gap is given where it ends well below the cells' lowest transitions. The index is at 633 nm, from ε∞ in a finite field, with that spectrum's dispersion.", "check_against_measurements": {"summary": "Against measurements on dense films and bulk glasses of oxides and oxynitrides, this method's mean error, and its root-mean-square error in a change, were: density 1% low and 5% (45 cases); Young's modulus 18% low and 21% (29 cases); index 1% high and 3% (34 cases); dielectric constant κ 3% low and 37% (76 cases); Tauc gap 13% low and 23% (31 cases, and 1 with no value). Over amorphous materials of all sorts, they were 1% high and 2% for 50 bond lengths, and 1% high and 13% for 53 coordination numbers. No formation energy or thermal conductivity was compared.", "properties": {"density": {"bar": "met", "least_change_taken_as_resolved": "12%"}, "Young's modulus": {"bar": "missed, with an error in a change of 21% (23% among films), against a bar of 11% and 64% for predicting no change", "least_change_taken_as_resolved": "26%"}, "refractive index": {"bar": "missed, with an error in a change of 4.1% among films, against a bar of 3.5% and 19% for predicting no change", "least_change_taken_as_resolved": "7%"}, "dielectric constant κ": {"bar": "missed, with an error in a change of 37% (45% among films), against a bar of 15% and 90% for predicting no change", "least_change_taken_as_resolved": "57%"}, "Tauc gap": {"bar": "missed, with an error in a change of 23%, against a bar of 9% and 39% for predicting no change", "least_change_taken_as_resolved": "26%"}, "mean bond length": {"bar": "missed, with an error in a change of 2.7% among films, against a bar of 2% and 22% for predicting no change", "least_change_taken_as_resolved": "4%"}, "mean coordination number": {"bar": "missed, with an error in a change of 13% (15% among films), against a bar of 10% and 69% for predicting no change", "least_change_taken_as_resolved": "17%"}}}, "atoms_in_the_cell": {"Al": 6, "La": 7, "O": 67, "Ta": 19}, "density_g_per_cm3": 6.847, "youngs_modulus_gpa": 79.434, "mean_coordination": 5.906, "mean_bond_length_angstrom": 2.097, "formation_energy_ev_per_atom": -3.238, "bulk_modulus_gpa": 77.972, "shear_modulus_gpa": 29.858, "failures": [], "structure_from_the_learned_potential": {"cubic_cell_side_angstrom": 11.189, "positions_angstrom": {"Al": [[10.885, 10.903, 2.212], [6.885, 7.117, 3.254], [9.91, 9.744, 4.305], [2.74, 1.237, 10.263], [5.437, 5.722, 10.407], [10.817, 1.275, 11.188]], "La": [[9.963, 5.841, 4.591], [7.264, 8.698, 9.894], [10.281, 5.845, 9.99], [5.251, 0.897, 8.011], [4.47, 7.833, 6.098], [2.617, 10.895, 3.76], [4.181, 3.734, 2.115]], "O": [[7.742, 10.783, 8.813], [7.503, 2.837, 4.53], [5.765, 7.742, 2.111], [2.572, 0.438, 8.641], [0.882, 1.449, 6.528], [6.8, 8.351, 4.542], [4.629, 9.969, 4.965], [3.141, 5.008, 7.325], [8.616, 6.973, 2.928], [2.05, 3.798, 5.562], [0.556, 7.044, 7.433], [1.682, 1.873, 3.772], [8.591, 4.342, 10.198], [5.997, 4.431, 0.309], [2.647, 2.961, 10.626], [1.33, 10.146, 1.823], [2.113, 9.739, 6.985], [10.465, 10.602, 0.307], [0.07, 10.78, 3.966], [2.973, 9.2, 10.747], [3.715, 5.427, 10.301], [6.545, 7.925, 7.597], [4.071, 10.084, 1.986], [1.95, 8.624, 4.661], [3.759, 6.644, 4.283], [9.996, 1.773, 4.874], [0.222, 7.947, 0.261], [10.93, 3.864, 3.534], [1.306, 0.618, 10.966], [1.061, 4.729, 8.789], [10.945, 4.28, 6.3], [3.737, 1.467, 6.019], [8.518, 3.41, 1.595], [9.765, 9.367, 2.51], [8.589, 1.911, 7.211], [5.882, 9.904, 0.258], [10.907, 10.043, 6.739], [2.335, 4.993, 2.567], [8.845, 7.553, 0.123], [10.641, 1.466, 1.84], [9.007, 1.61, 10.802], [6.993, 2.196, 9.428], [4.378, 0.787, 10.649], [8.088, 5.209, 6.035], [8.495, 10.713, 4.734], [3.008, 7.592, 1.767], [8.771, 6.746, 8.483], [3.995, 1.464, 2.185], [0.225, 7.059, 2.885], [10.268, 8.23, 5.155], [11.099, 3.142, 0.015], [6.446, 1.822, 0.984], [5.712, 5.863, 6.174], [10.301, 5.457, 1.236], [4.638, 3.784, 4.463], [4.754, 9.885, 8.4], [6.565, 0.427, 5.904], [0.963, 9.686, 9.233], [10.589, 0.838, 8.907], [3.804, 2.85, 8.288], [6.546, 5.413, 3.535], [3.21, 7.642, 8.156], [5.425, 7.438, 10.706], [6.268, 5.398, 8.918], [6.354, 11.018, 2.869], [1.157, 6.344, 5.183], [5.782, 3.257, 6.64]], "Ta": [[5.229, 0.41, 1.163], [6.447, 4.41, 5.123], [8.27, 1.414, 5.443], [0.956, 9.677, 0.01], [3.025, 9.322, 8.78], [0.777, 0.066, 7.776], [1.256, 5.275, 6.805], [8.604, 1.172, 8.995], [4.52, 8.517, 0.99], [0.753, 8.45, 6.107], [7.476, 3.198, 11.13], [7.221, 6.211, 7.564], [6.407, 10.232, 4.5], [2.852, 4.204, 9.257], [10.359, 3.578, 1.67], [9.964, 7.58, 1.674], [0.549, 2.617, 4.93], [2.219, 6.7, 3.266], [3.886, 3.241, 6.218]]}}, "structure_relaxed_by_dft": {"cubic_cell_side_angstrom": 11.103, "positions_angstrom": {"Al": [[10.827, 10.846, 2.184], [6.824, 6.976, 3.181], [9.955, 9.678, 4.323], [2.809, 1.229, 10.232], [5.387, 5.676, 10.329], [10.743, 1.294, 11.021]], "La": [[9.925, 5.902, 4.715], [7.297, 8.618, 9.724], [10.202, 5.809, 9.882], [5.24, 0.855, 7.959], [4.435, 7.755, 5.964], [2.631, 10.86, 3.778], [4.092, 3.604, 2.032]], "O": [[7.653, 10.758, 8.738], [7.425, 2.73, 4.468], [5.747, 7.59, 1.994], [2.59, 0.369, 8.622], [0.794, 1.583, 6.556], [6.746, 8.197, 4.487], [4.644, 9.881, 4.882], [3.153, 4.967, 7.391], [8.57, 6.867, 2.928], [2.064, 3.816, 5.567], [0.199, 6.835, 7.359], [1.737, 1.956, 3.765], [8.491, 4.307, 10.1], [5.946, 4.473, 0.383], [2.783, 2.933, 10.717], [1.361, 10.069, 1.811], [2.037, 9.997, 6.807], [10.396, 10.546, 0.314], [0.15, 10.757, 3.939], [2.96, 9.108, 10.533], [3.648, 5.451, 10.307], [6.424, 7.788, 7.492], [4.082, 9.946, 1.941], [2.003, 8.585, 4.678], [3.855, 6.619, 4.101], [9.941, 1.751, 4.793], [0.247, 7.881, 0.257], [10.847, 3.93, 3.529], [1.347, 0.627, 10.888], [1.055, 4.66, 8.814], [10.875, 4.235, 6.248], [3.671, 1.394, 6.021], [8.482, 3.465, 1.643], [9.749, 9.291, 2.532], [8.575, 1.93, 7.18], [5.898, 9.802, 0.223], [10.763, 10.022, 6.748], [2.278, 4.938, 2.529], [8.785, 7.537, 0.136], [10.612, 1.509, 1.812], [8.864, 1.625, 10.83], [6.875, 2.217, 9.408], [4.443, 0.715, 10.514], [7.994, 5.117, 5.987], [8.489, 10.579, 4.729], [2.974, 7.501, 1.644], [8.554, 6.685, 8.502], [3.9, 1.344, 2.116], [0.264, 7.015, 2.923], [10.33, 8.192, 5.176], [11.034, 3.156, 11.06], [6.308, 1.911, 1.083], [5.592, 5.714, 6.102], [10.276, 5.46, 1.188], [4.574, 3.649, 4.424], [4.667, 9.663, 8.159], [6.55, 0.36, 5.881], [0.869, 9.638, 9.123], [10.506, 0.965, 9.023], [3.718, 2.753, 8.296], [6.486, 5.277, 3.439], [2.571, 7.784, 7.578], [5.4, 7.405, 10.477], [6.08, 5.204, 8.816], [6.398, 10.897, 2.811], [1.329, 6.366, 5.257], [5.743, 3.141, 6.616]], "Ta": [[5.24, 0.349, 1.165], [6.364, 4.289, 5.022], [8.243, 1.365, 5.427], [0.974, 9.61, 0.01], [2.9, 9.378, 8.587], [0.68, 0.155, 7.729], [1.25, 5.251, 6.846], [8.491, 1.25, 8.99], [4.517, 8.412, 0.891], [0.898, 8.382, 6.202], [7.409, 3.212, 0.033], [7.072, 6.058, 7.504], [6.44, 10.093, 4.447], [2.843, 4.164, 9.283], [10.338, 3.566, 1.655], [9.911, 7.493, 1.68], [0.532, 2.679, 4.886], [2.237, 6.655, 3.195], [3.839, 3.177, 6.226]]}}, "run_times": ["melt and quench on the learned potential PET-MAD-S 1.6 (with VASP's single points, to correct its pressure), 6 runs (99 to 100 atoms): 6,842 to 8,687 s each on 4 vCPUs (AMD EPYC).", "r²SCAN+rVV10 relaxation in VASP, 6 runs (99 to 100 atoms): 791 to 4,302 s each on 16 vCPUs (AMD EPYC, Intel Xeon).", "r²SCAN response to a field in VASP, 4 runs (99 to 100 atoms): 2,914 to 3,798 s each on 16 vCPUs (AMD EPYC).", "r²SCAN+rVV10 force constants in VASP, 4 runs (99 to 100 atoms): 870 to 976 s each on 16 vCPUs (AMD EPYC).", "r²SCAN+rVV10 elastic constants in VASP, 6 runs (99 to 100 atoms): 927 to 4,276 s each on 16 vCPUs (AMD EPYC, Intel Xeon).", "HSE06 levels in VASP, 4 runs (99 to 100 atoms): 320 to 393 s each on 16 vCPUs (AMD EPYC).", "r²SCAN optical spectrum in VASP, 4 runs (99 to 100 atoms): 644 to 1,413 s each on 16 vCPUs (AMD EPYC, Intel Xeon)."]}